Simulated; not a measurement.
{"formula": "Ba2YCu3O7", "space_group": "Pmmm", "property": "the elastic constants, and the bulk, shear and Young's moduli", "method": {"name": "small strains, starting from the crystal as relaxed in LDA", "program": "our DFT code", "run_in": "LDA", "as_run": ["Our DFT code strained the relaxed crystal, in LDA."], "in_general": "The cell is strained slightly along each independent direction, its atoms are relaxed, and the elastic constants are read from the stresses, in the ground state's own method and magnetic order. The moduli are Hill's means for a dense polycrystal at 0 K. They say how a perfect crystal gives at first, and nothing of when it yields or breaks. Our DFT code, VASP or ABINIT gives the forces and stresses, and our own scripts fit the constants to them. Outside our DFT code they also relax the atoms, and they correct VASP's stress for its cutoff."}, "notes": ["Our DFT code strained the relaxed crystal, in LDA."], "structure": {"cell": {"a": 3.75, "b": 3.815, "c": 11.336}, "sites": [["Ba", "2q", 0, 0, 0.3188], ["Y", "1a", 0, 0, 0], ["Cu", "1h", 0.5, 0.5, 0.5], ["Cu", "2t", 0.5, 0.5, 0.1495], ["O", "1d", 0.5, 0, 0.5], ["O", "2r", 0, 0.5, 0.1231], ["O", "2s", 0.5, 0, 0.124], ["O", "2t", 0.5, 0.5, 0.3379]], "relaxed_in": "LDA", "starting_structure": "a measured one from the Crystallography Open Database"}, "values": {"bulk_modulus_in_GPa": 148, "shear_modulus_in_GPa": 69, "Young's_modulus_in_GPa": 180}, "notes_on_the_results": {"notes": ["Elastic constants in GPa (atoms relaxed under strains of about 2%, x along a and y in the plane of a and b): C₁₁ = 258, C₁₂ = 146, C₁₃ = 87.1, C₂₂ = 287, C₂₃ = 81.7, C₃₃ = 200, C₄₄ = 61.4, C₅₅ = 53.2, C₆₆ = 98.2.", "A polycrystal, by Hill's mean: bulk modulus 148 GPa, shear modulus 69.2 GPa, Young's modulus 180 GPa, Poisson's ratio 0.30."]}, "run_times": {"this_calculation": ["Our DFT code, LDA relaxation in a fixed cell for the elastic constants, 6 runs (13 atoms, 1,944 k-points): from 2.1 min to 9.7 min (both of those: 6 steps) on 16 vCPUs, summing to 34 min."]}}